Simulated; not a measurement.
{"formula": "Ba6Te3SeI2", "space_group": "C2/m", "property": "relaxed structure and formation energy", "method": {"name": "r²SCAN+rVV10", "program": "dft"}, "notes": ["A learned potential took the relaxation's first steps, and DFT finished it. No distortion of lower symmetry was looked for, except any that an order of spins or orbitals brings, so the crystal may be unstable against one.", "The values with spin–orbit coupling rest on a further run, with no atom moved. All the others leave it out.", "The hull is built from a list of measured and predicted phases of these elements, in the same method. Most of those were relaxed by a learned potential and then loosely by DFT, which in a few left the potential's cell as it was.", "The states at the Fermi level are averaged over about 0.1 eV.", "A label such as Ba1 counts that element's sites, in the structure's order.", "Our list of phases has no other structure of this formula, so none was compared."], "values": {"formation_energy_eV_per_atom": -2.001, "energy_above_hull_meV_per_atom": 11, "cohesive_energy_eV_per_atom": 4.21, "band_gap_eV": 0.0, "states_at_fermi_level_per_eV_per_atom": 0.35, "unenhanced_sommerfeld_coefficient_mJ_per_K2_per_mol_of_atoms": 0.83, "density_g_per_cm3": 5.17, "volume_Å3_per_atom": 41.21, "magnetic_order": "none", "formation_energy_with_spin_orbit_eV_per_atom": -1.994, "band_gap_with_spin_orbit_eV": 0.0, "states_at_fermi_level_with_spin_orbit_per_eV_per_atom": 0.35, "dimensions_of_bonding": 3, "is_polar": false, "nearest_neighbours_Å": {"Ba–Se": 3.34, "Ba–Te": 3.38, "Ba–I": 3.53}, "neighbours": {"Ba1": "1 Se at 3.35 Å, 3 Te (2 at 3.43 and 1 at 3.56 Å) and 2 I at 3.54 Å [BaSeTe₃I₂ octahedron, angles 86 to 96°]", "Ba2": "1 Se at 3.34 Å, 3 Te (1 at 3.38, 1 at 3.39 and 1 at 3.50 Å) and 2 I at 3.53 and 3.54 Å [BaSeTe₃I₂ octahedron, angles 86 to 94°]", "Te1": "6 Ba (4 at 3.38 and 2 at 3.56 Å)", "Te2": "6 Ba (2 at 3.39, 2 at 3.43 and 2 at 3.50 Å)", "Se": "6 Ba (4 at 3.34 and 2 at 3.35 Å)", "I": "6 Ba (2 at 3.53 and 4 at 3.54 Å)"}, "lowest_mixture_of_other_formulas": [{"formula": "Ba2SeI", "space_group": "R-3m", "share_of_atoms": 0.333, "formation_energy_eV_per_atom": -2.019, "structure_is_from": "Alexandria"}, {"formula": "Ba3Te2I", "space_group": "Immm", "share_of_atoms": 0.333, "formation_energy_eV_per_atom": -1.966, "structure_is_from": "Alexandria"}, {"formula": "Ba6Te5I", "space_group": "C2/m", "share_of_atoms": 0.333, "formation_energy_eV_per_atom": -2.051, "structure_is_from": "Alexandria"}], "energy_above_that_mixture_meV_per_atom": 11}, "structure": {"cell": {"a": 8.52, "b": 14.724, "c": 8.375, "beta": 109.72}, "sites": [["Ba", "4i", 0.2715, 0, 0.7568], ["Ba", "8j", 0.2413, 0.3425, 0.7522], ["Te", "2a", 0, 0, 0], ["Te", "4g", 0, 0.3265, 0], ["Se", "2d", 0, 0.5, 0.5], ["I", "4h", 0, 0.1653, 0.5]], "relaxed_in": "r²SCAN+rVV10", "before_relaxation": {"source": "a calculated one from the Alexandria database", "space_group": "C2/m", "cell": {"a": 8.619, "b": 14.882, "c": 8.484, "beta": 109.72}, "sites": [["Ba", "4i", 0.2732, 0, 0.758], ["Ba", "8j", 0.2414, 0.343, 0.7541], ["Te", "2a", 0, 0, 0], ["Te", "4g", 0, 0.3267, 0], ["Se", "2d", 0, 0.5, 0.5], ["I", "4h", 0, 0.1654, 0.5]]}}, "notes_on_the_results": {"notes": ["Through its 3 Te, 1 Se and 2 I, each Ba shares edges with 12 Ba, and corners with 6 Ba (Ba–Se/Te/I–Ba 172 to 180°).", "The formation energy is relative to bcc Ba, trigonal Te, trigonal Se and solid I₂.", "No moments survive from a start with parallel spins."], "on_the_method": {"known_error": "On compounds with a large volume per atom in our tests, it missed measured formation enthalpies by 0.06 eV per atom and volumes by 1.7% on average. Its competing phases and elements may have used any of our builds. Put on one zero, their energies agreed within 0.13 meV per atom in nine of ten, but about one magnetic run in fifty ended in another state."}}, "run_times": {"relaxation_and_ground_state": ["The learned potential PET-MAD, first guess at the structure, which DFT may not use (12 atoms): 10 s on 4 vCPUs (AMD EPYC).", "r²SCAN+rVV10 single point (12 atoms, 3×3×3 k-mesh, spin-polarised): 35 s on 4 vCPUs (Intel Xeon).", "r²SCAN+rVV10 single point, 2 runs (12 atoms, 80 k-points, light settings): 10 s and 17 s (spin-polarised) on 16 vCPUs (Intel Xeon).", "r²SCAN+rVV10 relaxation, 2 runs (12 atoms): 9 s (192 k-points, 2 steps) and 41 s (100 k-points, 5 steps) on 16 vCPUs.", "r²SCAN+rVV10 single point with band energies (12 atoms, 96 k-points, bands at 150 k-points): 57 s on 16 vCPUs (Intel Xeon).", "r²SCAN+rVV10 single point with density of states (12 atoms, 36 k-points, 288-point k-mesh for the density of states): 17 s on 16 vCPUs (Intel Xeon).", "r²SCAN+rVV10+SOC single point with density of states (12 atoms, 36 k-points, 288-point k-mesh for the density of states): 78 s on 16 vCPUs (Intel Xeon).", "Together these used 64 vCPU-minutes."]}}